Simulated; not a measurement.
{"formula": "Ni2Cu7", "space_group": "P-31m", "property": "magnetic ground state among collinear orders", "method": {"name": "r²SCAN", "program": "dft", "known_error": "On metals of V to Ni other than oxides and halides in our tests, it told rightly whether a magnet has a net moment or is an antiferromagnet in 82 of 96, made strong magnets' net moments 14% too large on average, and gave moments to 13 of 22 that have no magnetic order. Its competing phases and elements may have used any of our builds. Put on one zero, their energies agreed within 0.13 meV per atom in nine of ten, but about one magnetic run in fifty ended in another state."}, "notes": ["The moments are spins alone, and a site's is that within a sphere whose radius is about 0.4 of its atom's shortest bond.", "Moments that are too large can reverse the polarisation's sign, as they do in iron.", "In our tests r²SCAN made most magnetic metals' net moments too large, a few by over half. A weak moment can be several times too large, and even a large one may not be real."], "caution": "Some of these results are doubtful; see the notes after them.", "values": {"magnetic_order": "ferromagnetic", "kind_of_order_is_decided_in_this_method": false, "net_moment_μB_per_formula_unit": 0.19, "magnetisation_T": 0.022, "site_moments_μB": {"Ni": 0.11}, "spin_polarisation_at_fermi_level_percent": -14}, "structure": {"cell": {"a": 4.341, "c": 6.154}, "sites": [["Ni", "2c", "1/3", "2/3", 0], ["Cu", "1a", 0, 0, 0], ["Cu", "6k", 0.3343, 0, 0.3314]], "relaxed_in": "r²SCAN", "starting_structure": "a calculated one from the Alexandria database"}, "ground_state": {"method": "r²SCAN", "program": "dft", "energy_above_hull_meV_per_atom": 20}, "notes_on_the_results": {"notes": ["The polarisation is averaged over about 0.1 eV, and is negative since it favours the minority spin.", "The magnetic order is undecided, since the lowest states are too close to rank with confidence. The values are for one of them. DFT often gives a metal weak moments that the real one lacks, so this one's may not be real.", "This is the lowest state found from ten collinear starts. With the full k-points, and relaxed only where that promised a gain, the best other state, which has no moments, lies within 0.1 meV per Ni of it."]}}